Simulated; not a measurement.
{"formula": "CeCo4B4", "space_group": "P4_2/nmc", "property": "magnetic moments under pressure", "method": {"name": "r²SCAN, from cells of slightly less and more volume with the shape and atoms relaxed, at 0 K", "program": "dft", "known_error": "In our tests of r²SCAN on three strongly magnetic metals, the net moment's fall with pressure was within 12% of the measured one in two of them, but three times too small in YFe₂, and in 29 crystals whose d ln m/d ln V was 1 or more, another meta-GGA found no magnetic order in half, and typically differed by a factor of two in the rest."}, "notes": ["The remaining notes are on the crystal's structure and ground state.", "r²SCAN leaves the 4f electron of trivalent Ce at the Fermi level, which can make an insulator a metal. A partly filled 4f shell has several states in r²SCAN, and a calculation can end in one that is up to 0.1 eV per atom above the lowest. r²SCAN puts the magnetic metals Cr, Fe and Co too low in energy beside many of their compounds, so one that has been made can seem unstable, most of all where that element is among its competing phases.", "r²SCAN can give a metal moments that are too large, or that the real one lacks, and can choose the wrong order."], "caution": "The crystal's structure or ground state is in some doubt; see the notes after the results.", "values": {"log_moment_slope_with_log_volume": 1.82, "hydrostatic_bulk_modulus_GPa": 231}, "structure": {"origin_choice": 2, "cell": {"a": 5.043, "c": 6.986}, "sites": [["Ce", "2a", 0.75, 0.25, 0.75], ["Co", "8g", 0.25, 0.5042, 0.6158], ["B", "8g", 0.25, 0.0768, 0.9097]], "relaxed_in": "r²SCAN", "starting_structure": "a measured one from the Crystallography Open Database"}, "ground_state": {"method": "r²SCAN", "program": "dft", "energy_above_hull_meV_per_atom": 5, "magnetic_order": "antiferromagnetic"}, "notes_on_the_results": {"notes": ["With 2% less and more volume (steps of 0.02 in ln V), and the shape and atoms relaxed, in the same magnetic order, the pressure changes by +4.81 and −4.41 GPa, which is a bulk modulus of 231 GPa. Each 1% of volume changes a by 0.34% and c by 0.33%.", "The integral of the spin density's size, which is 0.44 μB per atom, changes by −3.61% when squeezed and by +3.66% when stretched, so d ln m/d ln V is 1.82.", "The remaining notes are on the crystal's structure and ground state.", "In its magnetic order, a distortion shifts atoms by up to 0.03 Å, which is averaged out in the structure that is given."]}, "run_times": {"this_property": ["r²SCAN relaxation in a fixed cell, 5 runs (36 atoms, 245 k-points, spin-polarised): from 83 s (1 step) to 3.6 min (4 steps) on 16 vCPUs (AMD EPYC), summing to 12 min."]}}